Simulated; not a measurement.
{"formula": "LiYbCu2P2", "space_group": "P-3m1", "property": "plasma frequency and Fermi velocity", "method": {"name": "r²SCAN", "program": "The DFT code and BoltzTraP2 26.3.1", "known_error": "In our tests on 28 metals, its plasma frequencies missed the measured ones by 13% in the median and were mostly too high, most of all in the magnets Fe and FeSn, at 1.7 and 2.6 times the measured."}, "notes": ["BoltzTraP2 interpolated the bands from 832 irreducible k-points. The sums over the Fermi surface are at 300 K, without spin–orbit coupling, averaged over magnetic domains. The plasma frequency is Drude's, unscreened. All electrons are taken to have one mean free path λ, which isn't calculated. Correlations that make electrons heavier are left out.", "These are the figures of the magnetic order that is given, and can change much with that order.", "The remaining notes are on the crystal's structure and ground state.", "r²SCAN binds trivalent Yb too weakly, by about 0.6 eV for each Yb atom beyond its usual error, and divalent YbCl₂ by 0.4, in our tests against measurement. It also puts Yb's filled 4f levels too high, which narrows the gap of a compound of divalent Yb or closes it."], "caution": "The crystal's structure or ground state is in some doubt; see the notes after the results.", "structure": {"cell": {"a": 3.955, "c": 6.537}, "sites": [["Li", "1a", 0, 0, 0], ["Yb", "1b", 0, 0, 0.5], ["Cu", "2d", "1/3", "2/3", 0.1642], ["P", "2d", "1/3", "2/3", 0.7641]], "relaxed_in": "r²SCAN", "starting_structure": "a calculated one from the Materials Project"}, "values": {"plasma_frequency_eV": 2.74, "rms_fermi_velocity_1e5_m_per_s": 2.32, "resistivity_times_mean_free_path_1e-16_ohm_m2": 19.7, "lowest_plasma_frequency_eV": 2.49, "highest_plasma_frequency_eV": 2.85, "resistivity_times_mean_free_path_along_best_axis_1e-16_ohm_m2": 19.6, "resistivity_times_mean_free_path_along_worst_axis_1e-16_ohm_m2": 19.7}, "ground_state": {"method": "r²SCAN", "program": "dft", "energy_above_hull_meV_per_atom": 0, "magnetic_order": "antiferromagnetic"}, "notes_on_the_results": {"notes": ["The plasma frequency is 2.85 eV in the ab plane and 2.49 along c, with a root mean square of 2.74. On their own k-mesh, these sums have 0.78 states per eV and atom at the Fermi level.", "The resistivity times λ is 19.7 × 10⁻¹⁶ Ω m² in the ab plane and 19.6 along c, with a harmonic mean of 19.7.", "The remaining notes are on the crystal's structure and ground state.", "DFT often gives a metal weak moments that the real one lacks, so this one's may not be real.", "Spin–orbit coupling takes the ground state's density of states at the Fermi level from 0.69 to 0.98 per eV per atom. So large a change may come from a sharp peak, and is then unreliable.", "Spin–orbit coupling takes the ground state's largest spin moment from 0.38 to 0.23 μB."]}, "run_times": {"this_property": ["r²SCAN single point with band energies, 6 runs (12 atoms, 768 k-points, spin-polarised): from 67 s (bands at 320 k-points) to 2.2 min (bands at 416 k-points) on 16 vCPUs (AMD EPYC), summing to 10 min.", "BoltzTraP2, band interpolation and Boltzmann transport, 3 runs (12 atoms, 18 bands): from 4 s (117 irreducible k-points) to 9 s (832 irreducible k-points) on 4 vCPUs (AMD EPYC), summing to 19 s.", "Together these used 2.7 vCPU-hours."]}}